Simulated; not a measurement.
{"series": "Mg in silicides, on a metal's site", "what_changes": "the host", "about": "These values are gathered from the members' own records, and the series may have further members that aren't given here. A pair of members is compared in the methods that have both. The methods disagree on it if two put it in opposite orders, each by more than any stated margin, and it's otherwise too close to tell if one is within that margin. Signs are counted likewise. A percentage is null where the mean size is within the margin. Agreement between methods doesn't show that they're right.", "quantities": [{"quantity": "the solution energy from the guest's element, with the replaced atom going to its own pure element, in eV", "methods_and_checks": [{"for": ["C49 TiSi₂ (Ti site)", "TiSi (Ti site)", "TiSi₂ (Ti site)", "Ti₅Si₃ (Ti site)", "CoSi₂ (Co site)", "NiSi (Ni site)", "NiSi₂ (Ni site)", "Ni₂Si (Ni site)", "Ni₃Si (Ni site)", "ZrSi₂ (Zr site)", "NbSi₂ (Nb site)", "MoSi₂ (Mo site)", "RhSi (Rh site)", "Pd₂Si (Pd site)", "TaSi₂ (Ta site)", "WSi₂ (W site)", "IrSi (Ir site)"], "about": "Calculated in the DFT code at 0 K, at r²SCAN's structures, which began from a learned potential's search. The other methods are single points. These solution energies haven't been checked against measurements."}, {"for": ["VSi₂ (V site)", "CoSi (Co site)"], "about": "The other methods are single points. These solution energies haven't been checked against measurements."}], "members": [{"member": "C49 TiSi₂ (Ti site)", "r²SCAN": 3.01, "PBEsol": 3.04, "RPBE": 2.77, "optB86b-vdW": 2.84}, {"member": "TiSi (Ti site)", "r²SCAN": 2.44, "PBEsol": 2.44, "RPBE": 2.26, "optB86b-vdW": 2.31}, {"member": "TiSi₂ (Ti site)", "r²SCAN": 3.1, "PBEsol": 3.07, "RPBE": 2.88, "optB86b-vdW": 2.91}, {"member": "Ti₅Si₃ (Ti site)", "r²SCAN": 1.45, "PBEsol": 1.43, "RPBE": 1.34, "optB86b-vdW": 1.35}, {"member": "VSi₂ (V site)"}, {"member": "CoSi (Co site)"}, {"member": "CoSi₂ (Co site)", "r²SCAN": 3.6, "PBEsol": 3.86, "RPBE": 3.51, "optB86b-vdW": 3.61}, {"member": "NiSi (Ni site)", "r²SCAN": 2.84, "PBEsol": 2.88, "RPBE": 2.59, "optB86b-vdW": 2.64}, {"member": "NiSi₂ (Ni site)", "r²SCAN": 4.36, "PBEsol": 4.2, "RPBE": 3.76, "optB86b-vdW": 3.73}, {"member": "Ni₂Si (Ni site)", "r²SCAN": 1.21, "PBEsol": 1.33, "RPBE": 1.12, "optB86b-vdW": 1.15}, {"member": "Ni₃Si (Ni site)", "r²SCAN": 0.88, "PBEsol": 0.94, "RPBE": 0.77, "optB86b-vdW": 0.75}, {"member": "ZrSi₂ (Zr site)", "r²SCAN": 2.85, "PBEsol": 2.91, "RPBE": 2.71, "optB86b-vdW": 2.76}, {"member": "NbSi₂ (Nb site)", "r²SCAN": 3.01, "PBEsol": 2.86, "RPBE": 2.78, "optB86b-vdW": 2.72}, {"member": "MoSi₂ (Mo site)", "note": "Its own record lists a doubt.", "r²SCAN": 3.61, "PBEsol": 3.41, "RPBE": 3.28, "optB86b-vdW": 3.21}, {"member": "RhSi (Rh site)", "r²SCAN": 2.07, "PBEsol": 2.11, "RPBE": 1.94, "optB86b-vdW": 1.87}, {"member": "Pd₂Si (Pd site)", "r²SCAN": 0.06, "PBEsol": 0.1, "RPBE": 0.01, "optB86b-vdW": 0.04}, {"member": "TaSi₂ (Ta site)", "r²SCAN": 2.79, "PBEsol": 2.64, "RPBE": 2.53, "optB86b-vdW": 2.49}, {"member": "WSi₂ (W site)", "note": "Its own record lists a doubt.", "r²SCAN": 3.13, "PBEsol": 2.97, "RPBE": 2.81, "optB86b-vdW": 2.76}, {"member": "IrSi (Ir site)", "r²SCAN": 0.7, "PBEsol": 0.81, "RPBE": 0.66, "optB86b-vdW": 0.54}]}, {"quantity": "the migration barrier of the guest and a vacancy as a pair, along the easiest direction, in eV", "methods_and_checks": ["Calculated in the DFT code at 0 K, at r²SCAN's structures, which began from a learned potential's search. The other methods are single points. In compounds, activation energies were on average 51% off the measured ones, and 9 of 10 were too high. That misses our mark for the values."], "members": [{"member": "Ti₅Si₃ (Ti site)", "note": "Its own record lists a doubt.", "r²SCAN": 2.93, "PBEsol": 2.84, "RPBE": 2.65, "optB86b-vdW": 2.79}, {"member": "Ni₂Si (Ni site)", "r²SCAN": 1.59, "PBEsol": 1.57, "RPBE": 1.42, "optB86b-vdW": 1.48}, {"member": "Ni₃Si (Ni site)", "note": "A host atom's hop limits the path, and atoms can take wrong sites well under its top. Cycles with two host atoms on wrong sites weren't tried, so the barrier is an upper bound. Its own record lists a doubt.", "r²SCAN": 1.26, "PBEsol": 1.24, "RPBE": 1.02, "optB86b-vdW": 1.1}, {"member": "Pd₂Si (Pd site)", "note": "Its own record lists a doubt.", "r²SCAN": 1.17, "PBEsol": 1.54, "RPBE": 1.07, "optB86b-vdW": 1.35}], "agreement": {"margin": 0.05, "all methods": {"on_each_member's_sign": {"agree": 4, "disagree": 0}, "on_each_pair's_order": {"agree": 4, "disagree": 1, "too_close_to_tell": 1}}, "PBEsol against r²SCAN": {"on_each_member's_sign": {"agree": 4, "disagree": 0}, "on_each_pair's_order": {"agree": 4, "disagree": 1, "too_close_to_tell": 1}, "mean_difference": 0.06, "mean_absolute_difference_as_percent_of_the_mean_size": 7.2, "mean_absolute_difference_in_changes_between_members_as_percent_of_their_mean_size": 24.6}, "RPBE against r²SCAN": {"on_each_member's_sign": {"agree": 4, "disagree": 0}, "on_each_pair's_order": {"agree": 5, "disagree": 0, "too_close_to_tell": 1}, "mean_difference": -0.198, "mean_absolute_difference_as_percent_of_the_mean_size": 11.4, "mean_absolute_difference_in_changes_between_members_as_percent_of_their_mean_size": 10.9}, "optB86b-vdW against r²SCAN": {"on_each_member's_sign": {"agree": 4, "disagree": 0}, "on_each_pair's_order": {"agree": 5, "disagree": 1}, "mean_difference": -0.0575, "mean_absolute_difference_as_percent_of_the_mean_size": 8.5, "mean_absolute_difference_in_changes_between_members_as_percent_of_their_mean_size": 18.7}}}, {"quantity": "the activation energy at a fixed concentration of vacancies, in eV", "methods_and_checks": ["Calculated in the DFT code at 0 K, at r²SCAN's structures, which began from a learned potential's search. The other methods are single points. In compounds, activation energies were on average 51% off the measured ones, and 9 of 10 were too high. That misses our mark for the values."], "members": [{"member": "Ti₅Si₃ (Ti site)", "note": "Its own record lists a doubt.", "r²SCAN": 2.73, "PBEsol": 2.65, "RPBE": 2.47, "optB86b-vdW": 2.6}, {"member": "Ni₂Si (Ni site)", "r²SCAN": 1.29, "PBEsol": 1.26, "RPBE": 1.15, "optB86b-vdW": 1.21}, {"member": "Ni₃Si (Ni site)", "note": "A host atom's hop limits the path, and atoms can take wrong sites well under its top. Cycles with two host atoms on wrong sites weren't tried, so the barrier is an upper bound. Its own record lists a doubt.", "r²SCAN": 1.01, "PBEsol": 0.98, "RPBE": 0.78, "optB86b-vdW": 0.86}, {"member": "Pd₂Si (Pd site)", "note": "Its own record lists a doubt.", "r²SCAN": 1.14, "PBEsol": 1.45, "RPBE": 1.04, "optB86b-vdW": 1.23}], "agreement": {"margin": 0.05, "all methods": {"on_each_member's_sign": {"agree": 4, "disagree": 0}, "on_each_pair's_order": {"agree": 5, "disagree": 1}}, "PBEsol against r²SCAN": {"on_each_member's_sign": {"agree": 4, "disagree": 0}, "on_each_pair's_order": {"agree": 5, "disagree": 1}, "mean_difference": 0.0425, "mean_absolute_difference_as_percent_of_the_mean_size": 7.3, "mean_absolute_difference_in_changes_between_members_as_percent_of_their_mean_size": 22.0}, "RPBE against r²SCAN": {"on_each_member's_sign": {"agree": 4, "disagree": 0}, "on_each_pair's_order": {"agree": 6, "disagree": 0}, "mean_difference": -0.182, "mean_absolute_difference_as_percent_of_the_mean_size": 11.8, "mean_absolute_difference_in_changes_between_members_as_percent_of_their_mean_size": 10.7}, "optB86b-vdW against r²SCAN": {"on_each_member's_sign": {"agree": 4, "disagree": 0}, "on_each_pair's_order": {"agree": 5, "disagree": 0, "too_close_to_tell": 1}, "mean_difference": -0.0675, "mean_absolute_difference_as_percent_of_the_mean_size": 7.3, "mean_absolute_difference_in_changes_between_members_as_percent_of_their_mean_size": 14.5}}}, {"quantity": "the binding energy of the lowest pair of the guest and a vacancy, positive where they attract, in eV", "methods_and_checks": ["Calculated in the DFT code at 0 K, at r²SCAN's structures, which began from a learned potential's search. The other methods are single points. In compounds, activation energies were on average 51% off the measured ones, and 9 of 10 were too high. That misses our mark for the values."], "members": [{"member": "Ti₅Si₃ (Ti site)", "note": "Its own record lists a doubt.", "r²SCAN": 0.19, "PBEsol": 0.19, "RPBE": 0.18, "optB86b-vdW": 0.19}, {"member": "Ni₂Si (Ni site)", "r²SCAN": 0.3, "PBEsol": 0.31, "RPBE": 0.27, "optB86b-vdW": 0.28}, {"member": "Ni₃Si (Ni site)", "note": "A host atom's hop limits the path, and atoms can take wrong sites well under its top. Cycles with two host atoms on wrong sites weren't tried, so the barrier is an upper bound. Its own record lists a doubt.", "r²SCAN": 0.26, "PBEsol": 0.26, "RPBE": 0.24, "optB86b-vdW": 0.24}, {"member": "Pd₂Si (Pd site)", "note": "Its own record lists a doubt.", "r²SCAN": 0.03, "PBEsol": 0.09, "RPBE": 0.03, "optB86b-vdW": 0.12}], "agreement": {"margin": 0.05, "all methods": {"on_each_member's_sign": {"agree": 3, "disagree": 0, "too_close_to_tell": 1}, "on_each_pair's_order": {"agree": 4, "disagree": 0, "too_close_to_tell": 2}}, "PBEsol against r²SCAN": {"on_each_member's_sign": {"agree": 3, "disagree": 0, "too_close_to_tell": 1}, "on_each_pair's_order": {"agree": 5, "disagree": 0, "too_close_to_tell": 1}, "mean_difference": 0.0175, "mean_absolute_difference_as_percent_of_the_mean_size": 9.0, "mean_absolute_difference_in_changes_between_members_as_percent_of_their_mean_size": 21.6}, "RPBE against r²SCAN": {"on_each_member's_sign": {"agree": 3, "disagree": 0, "too_close_to_tell": 1}, "on_each_pair's_order": {"agree": 5, "disagree": 0, "too_close_to_tell": 1}, "mean_difference": -0.015, "mean_absolute_difference_as_percent_of_the_mean_size": 7.7, "mean_absolute_difference_in_changes_between_members_as_percent_of_their_mean_size": 11.4}, "optB86b-vdW against r²SCAN": {"on_each_member's_sign": {"agree": 3, "disagree": 0, "too_close_to_tell": 1}, "on_each_pair's_order": {"agree": 4, "disagree": 0, "too_close_to_tell": 2}, "mean_difference": 0.0125, "mean_absolute_difference_as_percent_of_the_mean_size": 16.7, "mean_absolute_difference_in_changes_between_members_as_percent_of_their_mean_size": 39.8}}}]}